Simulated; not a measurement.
{"formula": "Sc5Au6Al", "space_group": "Immm", "property": "Bader charges", "method": {"name": "r²SCAN, with Bader's analysis of the density", "program": "our DFT code", "known_error": "In our tests on over 100 crystals, our DFT code's and VASP's mean charges of an element differed by 0.01 e in the median, and by about 0.3 e at most, in perchlorates, where our DFT code's match a calculation with all the electrons."}, "notes": ["Sites are numbered by element in the order of the structure's list, and are given only where an element's atoms differ by 0.05 e or more.", "A Bader charge is not an oxidation state: in a salt it's usually smaller, and in an alloy it also counts how the atoms share the space.", "Our own script averages the atoms' charges, and gives any maximum of the density on a bond between two like atoms of a non-metal or metalloid to those atoms.", "Electrons between the atoms, as in an electride, count as an atom's unless the density has a maximum there.", "The values leave out spin–orbit coupling."], "values": {"mean_charges_e": {"Sc": 1.65, "Au": -1.64, "Al": 1.6}, "charges_of_unlike_sites_e": {"Au1": -1.51, "Au2": -1.7}, "mean_basin_volumes_Å3": {"Sc": 10.9, "Au": 26.9, "Al": 8.6}}, "structure": {"cell": {"a": 4.677, "b": 6.829, "c": 14.071}, "sites": [["Sc", "2a", 0, 0, 0], ["Sc", "4i", 0, 0, 0.3273], ["Sc", "4j", 0.5, 0, 0.1681], ["Au", "4h", 0, 0.2437, 0.5], ["Au", "8l", 0, 0.2698, 0.1547], ["Al", "2d", 0.5, 0, 0.5]], "relaxed_in": "r²SCAN", "starting_structure": "a calculated one from the Alexandria database"}, "ground_state": {"method": "r²SCAN", "program": "our DFT code", "energy_above_hull_meV_per_atom": 49, "magnetic_order": "none"}, "run_times": {"this_property": ["Our DFT code, r²SCAN single point with Bader charges (12 atoms, 432 k-points): 16 s on 16 vCPUs (AMD EPYC)."]}}